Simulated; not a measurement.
{"series": "On bare α-Fe₂O₃(01-12), one Fe atom takes one HCOO after another", "what_changes": "their number", "about": "These values are gathered from the members' own records, and the series may have further members that aren't given here. A pair of members is compared in the methods that have both. The methods disagree on it if two put it in opposite orders, each by more than any stated margin, and it's otherwise too close to tell if one is within that margin. Signs are counted likewise. A percentage is null where the mean size is within the margin. Agreement between methods doesn't show that they're right.", "quantities": [{"quantity": "the energy to take up the last ligand from its acid, in eV", "methods_and_checks": ["A model of a step in thermal atomic layer etching. Materials and reagents are varied systematically, so this pair needn't be a known or workable etch. Each value is the energy of its equation's right side less the left, so a large positive one is a very unfavourable step. What isn't in square brackets is a gas. Each gas is the one written molecule, though some would condense or form dimers, as those of Al and Ga do strongly. Plane-wave PAW DFT, with no zero-point terms. Learned potentials proposed the structures, r²SCAN+rVV10 converged them, and any other method is a single point on those. RPBE has no dispersion term, so can put a state that dispersion binds, as it does a large adsorbed molecule, far too high. This sort missed our check against whether acetylacetone etches oxide powders continuously, a little or not at all, which tests only an order. Over 9 cases, the energy of an atom's whole removal from one flat face in r²SCAN+rVV10 put 7 of 20 like pairs (35%) in the measured order, where the mark was 75% and chance gives 50%. So these energies alone don't tell which oxides an acid etches. No other acid was tested. Split afterwards, 4 of 6 pairs of one valence were right, but only 3 of the other 14. The likely reason is that these energies lack the entropy of the gas that is used up, and so favour a metal that takes more ligands. With two or more ligands on the atom, one search alone can miss a far lower form. "], "members": [{"member": "1", "note": "[surface] + HCOOH → [Fe with 1 HCOO, 1 H]. HSE06-D3(BJ) is less sure here.", "r²SCAN+rVV10": -2.23, "HSE06-D3(BJ)": -2.21, "rev-vdW-DF2": -1.63, "RPBE": -0.91, "ωB97M-V": -2.48}, {"member": "2", "note": "[Fe with 1 HCOO, 1 H] + HCOOH → [Fe with 2 HCOO, 2 H]. With 2 HCOO, 1 of the surface's own O has changed site. That state's energy includes this, on which the methods can differ much. By a learned potential, the surface with 2 HCOO on its Fe atom and 2 H on its O atoms is metastable by about 0.6 eV. HSE06-D3(BJ) is less sure here.", "r²SCAN+rVV10": -1.67, "HSE06-D3(BJ)": -1.6, "rev-vdW-DF2": -1.28, "RPBE": -0.57, "ωB97M-V": -1.77}, {"member": "3", "note": "[Fe with 2 HCOO, 2 H] + HCOOH → [Fe with 3 HCOO, 3 H]. With 2 HCOO, 1 of the surface's own O has changed site. That state's energy includes this, on which the methods can differ much. By a learned potential, the surface with 2 HCOO on its Fe atom and 2 H on its O atoms is metastable by about 0.6 eV. HSE06-D3(BJ) is less sure here. Its own record lists a doubt.", "r²SCAN+rVV10": -1.62, "HSE06-D3(BJ)": -1.79, "rev-vdW-DF2": -1.01, "RPBE": -0.31}], "agreement": {"margin": 0.03, "all methods but RPBE": {"on_each_member's_sign": {"agree": 3, "disagree": 0}, "on_each_pair's_order": {"agree": 2, "disagree": 1}}, "all methods": {"on_each_member's_sign": {"agree": 3, "disagree": 0}, "on_each_pair's_order": {"agree": 2, "disagree": 1}}, "HSE06-D3(BJ) against r²SCAN+rVV10": {"on_each_member's_sign": {"agree": 3, "disagree": 0}, "on_each_pair's_order": {"agree": 2, "disagree": 1}, "mean_difference": -0.0267, "mean_absolute_difference_as_percent_of_the_mean_size": 4.7, "mean_absolute_difference_in_changes_between_members_as_percent_of_their_mean_size": 39.3}, "rev-vdW-DF2 against r²SCAN+rVV10": {"on_each_member's_sign": {"agree": 3, "disagree": 0}, "on_each_pair's_order": {"agree": 3, "disagree": 0}, "mean_difference": 0.533, "mean_absolute_difference_as_percent_of_the_mean_size": 29.0, "mean_absolute_difference_in_changes_between_members_as_percent_of_their_mean_size": 36.1}, "ωB97M-V against r²SCAN+rVV10": {"on_each_member's_sign": {"agree": 2, "disagree": 0}, "on_each_pair's_order": {"agree": 1, "disagree": 0}, "mean_difference": -0.175, "mean_absolute_difference_as_percent_of_the_mean_size": 9.0, "mean_absolute_difference_in_changes_between_members_as_percent_of_their_mean_size": 26.8}, "RPBE against r²SCAN+rVV10": {"on_each_member's_sign": {"agree": 3, "disagree": 0}, "on_each_pair's_order": {"agree": 3, "disagree": 0}, "mean_difference": 1.24, "mean_absolute_difference_as_percent_of_the_mean_size": 67.6, "mean_absolute_difference_in_changes_between_members_as_percent_of_their_mean_size": 36.1}}}]}